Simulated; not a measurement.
{"formula": "Cu2InGaSe4", "space_group": "I-4", "property": "Seebeck coefficient against doping and temperature", "of": {"carriers": "holes"}, "method": {"name": "Boltzmann equation at a constant relaxation time, on HSE06's bands with spin–orbit coupling, as our own script fitted them to its levels and r²SCAN's", "program": "The DFT code and BoltzTraP2 26.3.1", "known_error": "In our tests on 16 doped crystals with gaps under 1 eV in r²SCAN, it missed 66 measured coefficients by 20 μV/K in the median, and nine in ten by under 70."}, "notes": ["BoltzTraP2 interpolated the bands from 218 k-points that symmetry leaves distinct, and misses further points near the edges by about 1 meV.", "Each mass is that of one parabolic band with as many holes and the same conductivity or Seebeck coefficient.", "The values without an axis are for grains of all orientations side by side.", "While one sign of carrier conducts, the coefficient depends on how the relaxation time changes with energy, and not on its length. The second set of values has scattering in proportion to the density of states, which in doped crystals missed measurements by more, nearly always falling short, and sometimes had the wrong sign.", "Doping only moves the Fermi level in the static crystal's bands, which is crude at 10²¹ per cm³. Phonon drag and polarons are left out, and whether the crystal can be so doped or so heated isn't calculated.", "The remaining notes are on the crystal's structure and ground state.", "r²SCAN puts Cu's and Ag's filled d levels too high, so such a compound's gap is typically 0.6 to 1.1 eV too narrow, and can close."], "caution": "Some of these results are doubtful; see the notes after them.", "values": {"net_doping_per_cm3": [1e+18, 1e+19, 1e+20, 1e+21], "seebeck_coefficient_microvolt_per_K": {"300 K": [501, 307, 142, 60], "600 K": [625, 429, 244, 108], "900 K": [682, 502, 310, 145]}, "seebeck_coefficient_with_scattering_by_density_of_states_microvolt_per_K": {"300 K": [434, 240, 82, 29], "600 K": [538, 341, 160, 54], "900 K": [144, 402, 220, 78]}, "seebeck_coefficient_by_axis_microvolt_per_K": {"a": {"300 K": [500, 305, 142, 60], "600 K": [625, 428, 244, 108], "900 K": [680, 501, 309, 144]}, "c": {"300 K": [504, 310, 143, 61], "600 K": [627, 430, 245, 109], "900 K": [685, 503, 311, 146]}}, "conductivity_over_relaxation_time_1e18_per_ohm_m_s": {"300 K": [0.039, 0.39, 3.6, 33], "600 K": [0.035, 0.35, 3.4, 33], "900 K": [0.034, 0.33, 3.3, 31]}, "conductivity_over_relaxation_time_by_axis_1e18_per_ohm_m_s": {"a": {"300 K": [0.039, 0.39, 3.6, 33], "600 K": [0.035, 0.35, 3.4, 32], "900 K": [0.033, 0.33, 3.3, 31]}, "c": {"300 K": [0.039, 0.39, 3.7, 34], "600 K": [0.036, 0.36, 3.5, 33], "900 K": [0.035, 0.34, 3.4, 32]}}, "undoped_seebeck_coefficient_microvolt_per_K": {"600 K": -630, "900 K": -401}, "undoped_seebeck_coefficient_with_scattering_by_density_of_states_microvolt_per_K": {"600 K": -847, "900 K": -555}, "undoped_seebeck_coefficient_by_axis_microvolt_per_K": {"a": {"600 K": -639, "900 K": -409}, "c": {"600 K": -610, "900 K": -384}}, "undoped_conductivity_over_relaxation_time_1e18_per_ohm_m_s": {"600 K": 0.00019, "900 K": 0.01}, "undoped_conductivity_over_relaxation_time_by_axis_1e18_per_ohm_m_s": {"a": {"600 K": 0.0002, "900 K": 0.01}, "c": {"600 K": 0.00018, "900 K": 0.0097}}, "undoped_carriers_of_each_sign_per_cm3": {"600 K": 740000000000000.0, "900 K": 4.3e+16}, "fermi_level_below_the_valence_band_top_eV": {"300 K": [-0.08, -0.02, 0.06, 0.24], "600 K": [-0.23, -0.11, 0.02, 0.23], "900 K": [-0.41, -0.23, -0.04, 0.2]}, "conductivity_mass_in_electron_masses": {"300 K": [0.72, 0.73, 0.78, 0.86], "600 K": [0.8, 0.8, 0.82, 0.87], "900 K": [0.84, 0.84, 0.85, 0.9]}, "seebeck_mass_in_electron_masses": {"300 K": [1.1, 1.1, 1.2, 2.0], "600 K": [1.4, 1.4, 1.5, 2.0], "900 K": [1.6, 1.7, 1.7, 1.9]}, "highest_power_factor_over_relaxation_time_1e10_W_per_m_K2_s": {"300 K": 12, "600 K": 38, "900 K": 66}, "doping_at_that_power_factor_per_cm3": {"300 K": 1e+21, "600 K": 1e+21, "900 K": 1e+21}, "seebeck_coefficient_at_that_power_factor_microvolt_per_K": {"300 K": 60, "600 K": 108, "900 K": 145}, "with_a_coefficient_of_at_least_100_microvolt_per_K": {"highest_power_factor_over_relaxation_time_1e10_W_per_m_K2_s": {"300 K": 8.4}, "doping_at_that_power_factor_per_cm3": {"300 K": 2e+20}, "seebeck_coefficient_at_that_power_factor_microvolt_per_K": {"300 K": 101}}, "gap_of_these_bands_eV": 1.03}, "structure": {"cell": {"a": 5.702, "c": 11.402}, "sites": [["Cu", "2a", 0, 0, 0], ["Cu", "2c", 0, 0.5, 0.25], ["In", "2b", 0, 0, 0.5], ["Ga", "2d", 0, 0.5, 0.75], ["Se", "8g", 0.2337, 0.2356, 0.1309]], "relaxed_in": "r²SCAN", "starting_structure": "a calculated one from the Materials Project"}, "ground_state": {"method": "r²SCAN", "program": "dft", "energy_above_hull_meV_per_atom": 4, "magnetic_order": "none"}, "notes_on_the_results": {"notes": ["The bands are r²SCAN's, corrected by a fit to HSE06's own levels at 37 k-points. Near the edges the fit misses a point that is left out of it by about 6 meV, on average.", "The bands have a gap of 1.03 eV, against a gap of 0.27 eV in r²SCAN with spin–orbit coupling.", "Within 0.3 eV of their top, the valence bands have maxima at Γ (one valley, shared by 2 bands) and at Γ (one valley, 0.23 eV lower).", "The undoped crystal's own electrons and holes change the coefficient by 10 μV/K or more up to 10¹⁸ per cm³ at 900 K, and the second set's often at heavier doping and lower temperature too. Those values hang on the gap, and on giving electrons and holes the same relaxation time.", "The undoped values hang on the gap, and the coefficient above all on the assumption that electrons and holes have the same relaxation time. At 600 and 900 K they hold only for a perfect crystal, since a real one's defects can outnumber so few carriers. At 600 K the coefficient can be tens of μV/K off, since the sums count no state over 18 kT from the Fermi level. At 300 K the gap is too wide for the sums to give them.", "The highest power factor is sought among the dopings of 10¹⁷ to 10²¹ per cm³ that give the coefficient the carriers' own sign, and leave the Fermi level within 0.5 eV of the gap. At 300, 600 and 900 K it is still rising at one of those limits. At 300 K its coefficient is under 100 μV/K in size, so the carriers' own conduction of heat would leave a poor thermoelectric."]}, "run_times": {"this_property": ["r²SCAN+SOC single point with band energies, 7 runs (8 atoms, 5×5×5 k-mesh): from 15 s (bands at 6 k-points) to 39 s (bands at 111 k-points) on 16 vCPUs (AMD EPYC), summing to 2.8 min.", "Gaussian-process model of a hybrid's correction to the bands, 3 runs: 1 s each on 4 vCPUs (AMD EPYC), summing to 3 s.", "HSE06+SOC single point with band energies, 2 runs (8 atoms, 16 k-points, light settings): 3.1 min (bands at 14 k-points) and 3.3 min (bands at 18 k-points) on 16 vCPUs (AMD EPYC).", "BoltzTraP2, band interpolation and Boltzmann transport (8 atoms, 10 bands, 218 irreducible k-points): 12 s on 4 vCPUs (AMD EPYC).", "BoltzTraP2, band interpolation and search for valleys (8 atoms, 10 bands, 218 irreducible k-points): 12 s on 4 vCPUs (AMD EPYC).", "Together these used 2.5 vCPU-hours."]}}